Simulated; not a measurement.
{"series": "A molecule breaks one of a surface atom's bonds (the etchant: HF; the surface: amorphous Si₂N₂O with 1.7 NH₂, 3.4 OH and 3.4 NH per nm²; the site: 1; the bond: to *O (a back bond); the atom's end groups: (OH); the atom's bonds to the solid: 3)", "what_changes": "the proton's relay", "about": "These values are gathered from the members' own records, and the series may have further members that aren't given here. A pair of members is compared in the methods that have both. The methods disagree on it if two put it in opposite orders, each by more than any stated margin, and it's otherwise too close to tell if one is within that margin. Signs are counted likewise. A percentage is null where the mean size is within the margin. Agreement between methods doesn't show that they're right.", "quantities": [{"quantity": "the barrier from the lowest earlier minimum on the surface to the saddle, in eV"}, {"quantity": "the largest rise on the whole way from the reactants to the products, any desorption included, in eV"}, {"quantity": "the saddle's energy from the gas, in eV"}, {"quantity": "the adsorption energy, in eV", "methods_and_checks": ["Plane-wave PAW DFT on slabs in VASP 6.6.1, with no zero-point terms. A learned potential proposed the structures, r²SCAN+rVV10 converged them, and any other method is a single point on those. Where 17 saddles from the same search were set against experiments, mostly for small molecules on silicon and metals, r²SCAN+rVV10's energy from the gas was off by 0.38 eV on average (70% of their mean size), and too low in 16. Against seven measured activation energies of eliminations from silanes, halodisilanes and germanes in the gas, r²SCAN+rVV10 with zero-point terms was off by 0.18 eV on average (8%), and missed our mark on the changes between like reactions (0.28 eV off, or about 100% of their mean size). On those molecules ωB97M-V (7%) and CCSD(T) (5%) met our marks. The highest step of one atom's removal didn't predict the measured activation energies of eight whole etches of Si and SiO₂, and missed our mark. Three of those, all by halogens or their atoms, had a stage for which no path to a stable product was found, and the other five were off by 0.8 eV on average (about 80%). These checks, and any counts of repeated searches, are from calculations in our DFT code, another code. The quickest 26 of 28 steps that were searched afresh in both codes had the same sort of outcome, though in one a search found only a part of the path. Their r²SCAN+rVV10 barriers and other energies differed by a mean 0.018 eV (under 2%), and by at most 0.05 eV but for two reaction energies (0.13 and 0.28 eV), whose searches probably found different products. The other 2 weren't compared. RPBE has no dispersion term, so can put a state that dispersion binds, as it does a large adsorbed molecule, far too high. The methods' agreement is therefore also counted without it."], "agreement": {"margin": 0.03, "all methods but RPBE": {"on_each_pair's_order": {"agree": 10, "disagree": 0}}, "all methods": {"on_each_pair's_order": {"agree": 8, "disagree": 1, "too_close_to_tell": 1}}, "HSE06-D3(BJ) against r²SCAN+rVV10": {"on_each_pair's_order": {"agree": 10, "disagree": 0}, "mean_difference": 0.108, "mean_absolute_difference_as_percent_of_the_mean_size": 7.7}, "rev-vdW-DF2 against r²SCAN+rVV10": {"on_each_pair's_order": {"agree": 10, "disagree": 0}, "mean_difference": 0.066, "mean_absolute_difference_as_percent_of_the_mean_size": 4.7}, "RPBE against r²SCAN+rVV10": {"on_each_pair's_order": {"agree": 8, "disagree": 1, "too_close_to_tell": 1}, "mean_difference": 0.628, "mean_absolute_difference_as_percent_of_the_mean_size": 44.6}}}, {"quantity": "the reaction energy, in eV", "methods_and_checks": ["Plane-wave PAW DFT on slabs in VASP 6.6.1, with no zero-point terms. A learned potential proposed the structures, r²SCAN+rVV10 converged them, and any other method is a single point on those. Where 17 saddles from the same search were set against experiments, mostly for small molecules on silicon and metals, r²SCAN+rVV10's energy from the gas was off by 0.38 eV on average (70% of their mean size), and too low in 16. Against seven measured activation energies of eliminations from silanes, halodisilanes and germanes in the gas, r²SCAN+rVV10 with zero-point terms was off by 0.18 eV on average (8%), and missed our mark on the changes between like reactions (0.28 eV off, or about 100% of their mean size). On those molecules ωB97M-V (7%) and CCSD(T) (5%) met our marks. The highest step of one atom's removal didn't predict the measured activation energies of eight whole etches of Si and SiO₂, and missed our mark. Three of those, all by halogens or their atoms, had a stage for which no path to a stable product was found, and the other five were off by 0.8 eV on average (about 80%). These checks, and any counts of repeated searches, are from calculations in our DFT code, another code. The quickest 26 of 28 steps that were searched afresh in both codes had the same sort of outcome, though in one a search found only a part of the path. Their r²SCAN+rVV10 barriers and other energies differed by a mean 0.018 eV (under 2%), and by at most 0.05 eV but for two reaction energies (0.13 and 0.28 eV), whose searches probably found different products. The other 2 weren't compared. RPBE has no dispersion term, so can put a state that dispersion binds, as it does a large adsorbed molecule, far too high. The methods' agreement is therefore also counted without it. A relay comes back unchanged, so it can't change this energy. Any differences here only show which forms of the surface and the product each case's search found."], "agreement": {"margin": 0.03, "all methods but RPBE": {"on_each_pair's_order": {"agree": 6, "disagree": 0, "too_close_to_tell": 4}}, "all methods": {"on_each_pair's_order": {"agree": 6, "disagree": 0, "too_close_to_tell": 4}}, "HSE06-D3(BJ) against r²SCAN+rVV10": {"on_each_pair's_order": {"agree": 6, "disagree": 0, "too_close_to_tell": 4}, "mean_difference": 0.146, "mean_absolute_difference_as_percent_of_the_mean_size": 16.5}, "rev-vdW-DF2 against r²SCAN+rVV10": {"on_each_pair's_order": {"agree": 6, "disagree": 0, "too_close_to_tell": 4}, "mean_difference": 0.116, "mean_absolute_difference_as_percent_of_the_mean_size": 13.1}, "RPBE against r²SCAN+rVV10": {"on_each_pair's_order": {"agree": 6, "disagree": 0, "too_close_to_tell": 4}, "mean_difference": 0.336, "mean_absolute_difference_as_percent_of_the_mean_size": 38.0}}}]}